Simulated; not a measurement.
{"formula": "Y2AgIn2", "space_group": "P4/mbm", "property": "plasma frequency and Fermi velocity", "method": {"name": "r²SCAN", "program": "The DFT code and BoltzTraP2 26.3.1", "known_error": "In our tests on 28 metals, its plasma frequencies missed the measured ones by 13% in the median and were mostly too high, most of all in the magnets Fe and FeSn, at 1.7 and 2.6 times the measured."}, "notes": ["BoltzTraP2 interpolated the bands from 1355 irreducible k-points. The sums over the Fermi surface are at 300 K, without spin–orbit coupling. The plasma frequency is Drude's, unscreened. All electrons are taken to have one mean free path λ, which isn't calculated. Correlations that make electrons heavier are left out.", "These are the figures of the magnetic order that is given, and can change much with that order."], "caution": "The crystal's structure or ground state is in some doubt; see the notes after the results.", "structure": {"cell": {"a": 7.356, "c": 4.72}, "sites": [["Y", "4g", 0.1663, 0.6663, 0], ["Ag", "2b", 0, 0, 0.5], ["In", "4h", 0.3601, 0.8601, 0.5]], "relaxed_in": "r²SCAN", "starting_structure": "a calculated one from the Alexandria database"}, "values": {"plasma_frequency_eV": 3.4, "rms_fermi_velocity_1e5_m_per_s": 4.21, "resistivity_times_mean_free_path_1e-16_ohm_m2": 19.4, "lowest_plasma_frequency_eV": 3.25, "highest_plasma_frequency_eV": 3.47, "resistivity_times_mean_free_path_along_best_axis_1e-16_ohm_m2": 19.0, "resistivity_times_mean_free_path_along_worst_axis_1e-16_ohm_m2": 19.6, "spin_polarisation_of_current_percent": 0}, "ground_state": {"method": "r²SCAN", "program": "dft", "energy_above_hull_meV_per_atom": 71, "magnetic_order": "ferromagnetic", "kind_of_order_is_decided_in_this_method": false}, "notes_on_the_results": {"notes": ["The plasma frequency is 3.47 eV in the ab plane and 3.25 along c, with a root mean square of 3.40.", "The resistivity times λ is 19.6 × 10⁻¹⁶ Ω m² in the ab plane and 19.0 along c, with a harmonic mean of 19.4.", "The mean plasma frequency is 2.40 eV for the majority spin and 2.40 eV for the minority spin, which add in squares. In these sums the two spins have 0.29 and 0.35 states per eV and atom, with root-mean-square velocities of 4.41 and 4.03 × 10⁵ m/s. With one relaxation time, the current's spin polarisation is 0%.", "The remaining notes are on the crystal's structure and ground state.", "The magnetic order is undecided, since the lowest states are too close to rank with confidence. DFT often gives a metal weak moments that the real one lacks, so this one's may not be real."]}, "run_times": {"this_property": ["r²SCAN single point with band energies, 10 runs (10 atoms, 350 k-points, spin-polarised): from 12 s (bands at 96 k-points) to 2.2 min (bands at 320 k-points) on 16 vCPUs, summing to 5.8 min.", "BoltzTraP2, band interpolation and Boltzmann transport, 5 runs (10 atoms): from 4 s (14 bands, 42 irreducible k-points) to 23 s (16 bands, 1,355 irreducible k-points) on 4 vCPUs (AMD EPYC), summing to 44 s.", "Together these used 96 vCPU-minutes."]}}